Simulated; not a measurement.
{"formula": "SrCuPuO5", "space_group": "C2/c", "property": "magnetic ground state among collinear orders", "method": {"name": "r²SCAN", "program": "dft", "known_error": "On compounds of Ce, Yb and the actinides in our tests, it told rightly whether a magnet has a net moment or is an antiferromagnet in 29 of 41, and gave moments to 30 of 43 that have no magnetic order."}, "notes": ["The moments are spins alone, and a site's is that within a sphere whose radius is about 0.4 of its atom's shortest bond.", "A label such as O1 counts that element's sites, in the structure's order.", "The values with spin–orbit coupling rest on a further run, with no atom moved and the spins started along c. All the others leave it out. A small change in an actinide's spin doesn't show that the coupling matters little.", "The polarisation is averaged over about 0.1 eV.", "A partly filled 5f shell has several states in r²SCAN, and a calculation can end in one that is up to 0.1 eV per atom above the lowest, with another gap and another ranking of the magnetic orders.", "The moments on plutonium are the spins alone, without the orbital moment, which opposes the spin and is usually as large or larger. The real moments on plutonium, and their order, may be quite different, or they may vanish.", "Without a U, r²SCAN can turn an insulating oxide or halide with moments into a metal.", "r²SCAN can give a metal moments that are too large, or that the real one lacks, and can choose the wrong order."], "caution": "Some of these results are doubtful; see the notes after them.", "values": {"magnetic_order": "ferrimagnetic", "kind_of_order_is_decided_in_this_method": true, "net_moment_μB_per_formula_unit": 1.0, "magnetisation_T": 0.097, "site_moments_μB": {"Cu": -0.32, "Pu": 1.53, "O1": -0.1, "O2": -0.12, "O3": -0.11}, "spin_polarisation_at_fermi_level_percent": 100, "whole_band_gap_of_the_insulating_spin_eV": 1.36, "with_spin_orbit": {"sizes_of_spin_moments_μB": {"Cu": 0.28, "Pu": 1.34}, "net_spin_moment_μB_per_formula_unit": 0.93}, "without_it_on_the_same_k_points": {"sizes_of_spin_moments_μB": {"Cu": 0.32, "Pu": 1.54}, "net_spin_moment_μB_per_formula_unit": 1.0}, "list_of_orders": [{"order": "parallel spins on Pu with Cu opposed", "energy_meV_per_magnetic_atom": 0}, {"order": "spins opposed in none of the Pu–Pu pairs at 4.04 Å and half at 5.87 Å", "energy_meV_per_magnetic_atom": 6.2}, {"order": "spins opposed in none of the Pu–Pu pairs at 4.04 Å and all at 5.87 Å", "energy_meV_per_magnetic_atom": 12.3}, {"order": "spins opposed in half of the Pu–Pu pairs at 4.04 Å and half at 5.87 Å", "energy_meV_per_magnetic_atom": 16.9}, {"order": "spins opposed in all of the Pu–Pu pairs at 4.04 Å and half at 5.87 Å", "energy_meV_per_magnetic_atom": 25}]}, "structure": {"cell": {"a": 7.239, "b": 9.231, "c": 7.964, "beta": 115.94}, "sites": [["Sr", "4e", 0, 0.0785, 0.25], ["Cu", "4e", 0, 0.4678, 0.25], ["Pu", "4c", 0.25, 0.25, 0], ["O", "4e", 0, 0.8135, 0.25], ["O", "8f", 0.0657, 0.3072, 0.1039], ["O", "8f", 0.2371, 0.0397, 0.0832]], "relaxed_in": "r²SCAN", "starting_structure": "a calculated one from the Alexandria database"}, "ground_state": {"method": "r²SCAN", "program": "dft", "energy_above_hull_meV_per_atom": 132}, "notes_on_the_results": {"notes": ["By their coarse meshes of k-points, the list's energies can be several meV off.", "The pairs that O bridges at over 140° are Cu–O–Pu at 3.80 Å (144°), all opposed; and Pu–O–Pu at 4.04 Å (148°), all parallel.", "This is the lowest state found from 13 collinear starts. The list's distances and energies, per Pu, are from rougher runs with fewer k-points, on the structure relaxed from parallel spins. With the two compared states relaxed and with the full k-points, the best other state whose large spins aren't parallel lies 5.4 meV per Pu higher. The list leaves out further states, from +25 up.", "It is a half-metal, with its gap in the minority spin. r²SCAN puts the filled 5f levels of plutonium too high and the empty ones too low, which can close a gap, and then makes its magnetic order and spin polarisation unreliable."]}}